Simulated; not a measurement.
{"formula": "RbTc(PO4)2", "space_group": "C2/m", "property": "band gap", "method": {"name": "HSE06, without phonons or spin–orbit coupling", "program": "dft", "known_error": "In our one test on a magnet of a 4d or 5d metal HSE06's gap was about 2 eV wider than the measured one, and in 44 magnetic insulators of 3d metals it missed by 0.7 eV on average."}, "notes": ["Coordinates of k are in the reciprocal axes of the conventional cell.", "The remaining notes are on the crystal's structure and ground state.", "Without a U, r²SCAN can turn an insulating oxide or halide with moments into a metal.", "r²SCAN can give a metal moments that are too large, or that the real one lacks, and can choose the wrong order."], "caution": "Some of these results are doubtful; see the notes after them.", "structure": {"cell": {"a": 8.264, "b": 5.206, "c": 8.338, "beta": 94.8}, "sites": [["Rb", "2a", 0, 0, 0], ["Tc", "2c", 0, 0, 0.5], ["P", "4i", 0.3677, 0, 0.692], ["O", "4i", 0.2321, 0, 0.5511], ["O", "4i", 0.3146, 0, 0.8569], ["O", "8j", 0.0234, 0.2616, 0.3372]], "relaxed_in": "r²SCAN", "starting_structure": "a calculated one from the Alexandria database"}, "values": {"band_gap_eV": 0.36, "gap_type": "direct", "valence_top_at": "zone-boundary point k = (1, 0, 0)", "conduction_bottom_at": "zone-boundary point k = (1, 0, 0)", "least_direct_gap_eV": 0.36}, "ground_state": {"method": "r²SCAN", "program": "dft", "energy_above_hull_meV_per_atom": 28, "band_gap_eV": 0.0, "magnetic_order": "ferromagnetic", "kind_of_order_is_decided_in_this_method": false}, "notes_on_the_results": {"notes": ["Both edges belong to the majority spin.", "HSE06's state is the lower of two that were found with the d or f orbitals filled differently, by 8 meV per atom.", "HSE06 can hold up moments and open a false gap in a compound of a 4d or 5d metal that is really a metal, as many ruthenates and molybdates are.", "The remaining notes are on the crystal's structure and ground state.", "The magnetic order is undecided, since the lowest states are too close to rank with confidence.", "The ground state's Fermi level lies about 0.5 eV below a gap of about 0.5 eV, with 1 hole between them for every 12 atoms."]}, "run_times": {"this_property": ["HSE06 single point with band energies, 3 runs (12 atoms, 108 k-points, spin-polarised): from 41 s (bands at 9 k-points) to 84 s (bands at 7 k-points) on 16 vCPUs, summing to 2.9 min.", "PBEsol+U single point, 6 runs (12 atoms, 18 k-points, spin-polarised): 5 to 9 s each on 4 vCPUs (Intel Xeon), summing to 45 s.", "PBEsol+U search for the lowest filling of the orbitals (12 atoms, 18 k-points, spin-polarised, light settings): 32 s on 4 vCPUs (Intel Xeon).", "Together these used 52 vCPU-minutes."]}}